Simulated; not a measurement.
{"material": "amorphous Al₃₇Zr₃₂Ge₃₁ oxide", "family": "optical oxide films and glasses", "design": {"base": "Al", "second": "Ge", "second_percent": 31, "third": "Zr", "third_percent": 32, "fourth": null, "fourth_percent": 0}, "nominal_atomic_percent": {"Al": 13.14, "Ge": 11.01, "O": 64.48, "Zr": 11.37}, "method": "One cell of this glass, which learned potentials quenched from the melt and DFT then relaxed. One cell's values scatter about the glass's. Springs kept the hot anions from pairing. So fast a quench leaves more disorder than a real glass has, and the composition may really crystallise or unmix. VASP then calculated the cells in r²SCAN+rVV10 at one k-point, without spin. A cell counts as relaxed if no force is over 0.15 eV/Å. A learned potential proposes how the ions follow a strain or a field, and directions in which it slides are pinned. That can leave one cell's modulus a fifth too high. The moduli are Voigt's averages, an upper bound. Neighbours are counted within 1.32 times the cation's usual distance to its three nearest anions, and their means are over the cations. The mean bond length averages each kind of bond's median. The formation energy is from the elements' crystals and molecules, whose runs had their own cutoff and k-meshes, with no correction. The electrons' responses are plain r²SCAN's. The spectrum is of independent electrons on a finer mesh, with the empty bands raised by HSE06's shift. Tauc's line is fitted where α is 30,000 to 200,000 per cm, and no gap is given where it ends well below the cells' lowest transitions. The index is at 633 nm, from ε∞ in a finite field, with that spectrum's dispersion.", "check_against_measurements": {"summary": "Against measurements on dense films and bulk glasses of oxides and oxynitrides, this method's mean error, and its root-mean-square error in a change, were: density 1% low and 5% (45 cases); Young's modulus 18% low and 21% (29 cases); index 1% high and 3% (34 cases); dielectric constant κ 3% low and 37% (76 cases); Tauc gap 13% low and 23% (31 cases, and 1 with no value). Over amorphous materials of all sorts, they were 1% high and 2% for 50 bond lengths, and 1% high and 13% for 53 coordination numbers. No formation energy or thermal conductivity was compared.", "properties": {"density": {"bar": "met", "least_change_taken_as_resolved": "12%"}, "Young's modulus": {"bar": "missed, with an error in a change of 21% (23% among films), against a bar of 11% and 64% for predicting no change", "least_change_taken_as_resolved": "26%"}, "refractive index": {"bar": "missed, with an error in a change of 4.1% among films, against a bar of 3.5% and 19% for predicting no change", "least_change_taken_as_resolved": "7%"}, "dielectric constant κ": {"bar": "missed, with an error in a change of 37% (45% among films), against a bar of 15% and 90% for predicting no change", "least_change_taken_as_resolved": "57%"}, "Tauc gap": {"bar": "missed, with an error in a change of 23%, against a bar of 9% and 39% for predicting no change", "least_change_taken_as_resolved": "26%"}, "mean bond length": {"bar": "missed, with an error in a change of 2.7% among films, against a bar of 2% and 22% for predicting no change", "least_change_taken_as_resolved": "4%"}, "mean coordination number": {"bar": "missed, with an error in a change of 13% (15% among films), against a bar of 10% and 69% for predicting no change", "least_change_taken_as_resolved": "17%"}}}, "known_limit": "In the comparison with measurements, five of nine films with much La or Zr had a calculated κ of 1.6 to 1.8 times the measured one, though two of LaLuO₃ had a third too little. So a rise in κ that comes from adding either may not be real.", "atoms_in_the_cell": {"Al": 12, "Ge": 11, "O": 62, "Zr": 11}, "density_g_per_cm3": 4.539, "youngs_modulus_gpa": 112.038, "mean_coordination": 5.176, "mean_bond_length_angstrom": 1.942, "formation_energy_ev_per_atom": -2.846, "bulk_modulus_gpa": 94.895, "shear_modulus_gpa": 42.985, "failures": [], "structure_from_the_learned_potential": {"cubic_cell_side_angstrom": 10.466, "positions_angstrom": {"Al": [[5.458, 5.637, 0.71], [6.567, 0.035, 9.277], [2.367, 2.166, 5.949], [7.176, 10.225, 6.288], [5.185, 3.293, 6.728], [2.351, 5.089, 4.816], [4.233, 2.638, 3.594], [8.317, 4.49, 3.233], [0.87, 1.254, 0.872], [4.234, 0.105, 6.655], [10.029, 3.666, 5.84], [9.454, 9.336, 0.314]], "Ge": [[3.815, 4.788, 8.581], [3.992, 8.634, 9.112], [5.651, 5.227, 4.209], [1.041, 3.428, 8.976], [9.997, 0.551, 5.564], [1.171, 6.196, 7.173], [1.099, 7.754, 9.991], [6.64, 8.266, 0.619], [10.059, 10.32, 2.876], [8.149, 2.357, 7.764], [9.628, 3.889, 0.972]], "O": [[8.72, 4.317, 4.9], [6.909, 9.354, 1.982], [5.426, 3.569, 4.738], [7.765, 1.483, 9.24], [6.726, 5.202, 2.855], [8.252, 3.969, 10.268], [2.488, 1.007, 0.028], [1.822, 2.375, 7.695], [3.845, 5.508, 1.715], [6.206, 10.454, 4.909], [1.457, 5.353, 3.307], [4.513, 7.588, 7.871], [5.674, 3.846, 0.548], [1.917, 8.006, 3.323], [7.836, 9.348, 10.036], [3.398, 10.063, 8.255], [4.456, 3.146, 8.666], [2.356, 0.381, 6.041], [4.43, 5.891, 9.72], [6.284, 6.473, 5.312], [4.055, 9.209, 2.743], [9.802, 8.697, 2.047], [4.01, 5.922, 4.241], [1.283, 0.393, 2.479], [2.48, 3.705, 10.136], [2.34, 6.668, 5.907], [4.045, 9.076, 5.558], [0.919, 4.763, 5.928], [7.172, 6.584, 0.139], [10.454, 10.394, 7.181], [6.839, 3.276, 7.195], [1.994, 4.957, 8.216], [3.393, 2.987, 2.018], [7.467, 6.072, 7.85], [5.806, 1.939, 2.471], [0.407, 2.136, 5.409], [9.488, 6.938, 4.51], [8.955, 0.62, 4.023], [9.76, 7.492, 10.114], [0.102, 4.675, 9.982], [4.382, 4.952, 6.882], [3.812, 0.962, 3.833], [5.636, 1.091, 10.415], [7.976, 8.7, 6.375], [2.91, 8.36, 10.457], [5.491, 9.078, 9.895], [0.609, 9.553, 9.96], [4.212, 1.875, 6.401], [8.447, 3.056, 2.164], [5.964, 10.432, 7.571], [9.907, 6.353, 7.451], [9.613, 0.53, 1.166], [0.329, 1.869, 9.611], [8.362, 1.099, 6.47], [1.455, 6.687, 0.991], [9.49, 5.334, 2.087], [9.598, 3.385, 7.596], [2.84, 3.366, 4.687], [0.415, 9.743, 4.563], [0.593, 2.973, 1.526], [1.663, 7.543, 8.341], [5.324, 7.319, 1.417]], "Zr": [[8.668, 5.878, 9.3], [0.142, 6.984, 2.972], [5.65, 0.001, 3.094], [1.415, 0.397, 8.389], [8.251, 6.832, 6.133], [2.502, 9.907, 4.111], [3.336, 7.522, 1.892], [4.363, 7.175, 6.014], [7.007, 2.468, 0.762], [3.981, 2.278, 0.114], [2.129, 4.521, 1.561]]}}, "structure_relaxed_by_dft": {"cubic_cell_side_angstrom": 10.449, "positions_angstrom": {"Al": [[5.456, 5.614, 0.713], [6.566, 0.017, 9.26], [2.37, 2.163, 5.937], [7.155, 10.226, 6.266], [5.166, 3.284, 6.749], [2.345, 5.093, 4.804], [4.214, 2.635, 3.593], [8.302, 4.464, 3.228], [0.876, 1.234, 0.856], [4.233, 0.1, 6.65], [10.018, 3.669, 5.825], [9.442, 9.321, 0.3]], "Ge": [[3.797, 4.767, 8.588], [3.987, 8.605, 9.107], [5.639, 5.216, 4.182], [1.035, 3.429, 8.948], [9.962, 0.559, 5.556], [1.174, 6.21, 7.154], [1.112, 7.755, 9.987], [6.634, 8.245, 0.633], [10.022, 10.312, 2.863], [8.139, 2.37, 7.759], [9.617, 3.869, 0.969]], "O": [[8.695, 4.311, 4.9], [6.912, 9.341, 1.995], [5.412, 3.561, 4.722], [7.763, 1.472, 9.225], [6.719, 5.184, 2.827], [8.242, 3.949, 10.237], [2.5, 1.002, 0.038], [1.821, 2.379, 7.672], [3.839, 5.476, 1.695], [6.171, 0.018, 4.905], [1.462, 5.346, 3.291], [4.523, 7.578, 7.852], [5.677, 3.829, 0.532], [1.9, 7.98, 3.341], [7.826, 9.331, 10.019], [3.402, 10.042, 8.251], [4.464, 3.125, 8.642], [2.335, 0.372, 6.073], [4.449, 5.892, 9.696], [6.283, 6.46, 5.286], [4.03, 9.195, 2.739], [9.778, 8.686, 2.037], [4.0, 5.932, 4.205], [1.276, 0.38, 2.466], [2.505, 3.706, 10.1], [2.352, 6.67, 5.886], [4.035, 9.065, 5.551], [0.912, 4.777, 5.908], [7.174, 6.56, 0.158], [10.404, 10.378, 7.182], [6.83, 3.298, 7.195], [1.977, 4.959, 8.2], [3.364, 2.983, 2.028], [7.439, 6.094, 7.847], [5.757, 1.936, 2.438], [0.409, 2.138, 5.397], [9.488, 6.911, 4.514], [8.914, 0.634, 4.01], [9.754, 7.489, 10.098], [0.115, 4.67, 9.984], [4.359, 4.943, 6.871], [3.779, 0.963, 3.844], [5.636, 1.066, 10.397], [7.961, 8.706, 6.339], [2.916, 8.327, 0.016], [5.491, 9.049, 9.883], [0.624, 9.556, 9.949], [4.208, 1.865, 6.386], [8.433, 3.031, 2.165], [5.956, 10.415, 7.56], [9.89, 6.358, 7.446], [9.587, 0.537, 1.149], [0.34, 1.864, 9.587], [8.334, 1.122, 6.451], [1.444, 6.672, 1.002], [9.474, 5.309, 2.087], [9.597, 3.402, 7.589], [2.835, 3.373, 4.694], [0.398, 9.733, 4.559], [0.599, 2.949, 1.522], [1.674, 7.549, 8.327], [5.324, 7.295, 1.444]], "Zr": [[8.657, 5.874, 9.285], [0.133, 6.975, 2.956], [5.627, 0.002, 3.081], [1.42, 0.394, 8.344], [8.239, 6.828, 6.126], [2.479, 9.882, 4.118], [3.338, 7.483, 1.928], [4.376, 7.162, 6.001], [7.022, 2.449, 0.743], [3.996, 2.26, 0.14], [2.106, 4.507, 1.545]]}}, "run_times": ["melt and quench on the learned potential PET-MAD-S 1.6 (with VASP's single points, to correct its pressure), 6 runs (96 to 104 atoms): 4,139 to 5,976 s each on 4 vCPUs (AMD EPYC, Intel Xeon).", "r²SCAN+rVV10 relaxation in VASP, 6 runs (96 to 104 atoms): 510 to 1,881 s each on 16 vCPUs (AMD EPYC, Intel Xeon).", "r²SCAN response to a field in VASP, 4 runs (96 to 101 atoms): 885 to 2,990 s each on 16 vCPUs (AMD EPYC, Intel Xeon).", "r²SCAN+rVV10 force constants in VASP, 4 runs (96 to 101 atoms): 689 to 1,395 s each on 16 vCPUs (AMD EPYC, Intel Xeon).", "r²SCAN+rVV10 elastic constants in VASP, 5 runs (96 to 104 atoms): 1,295 to 2,637 s each on 16 vCPUs (AMD EPYC).", "HSE06 levels in VASP, 4 runs (96 to 101 atoms): 159 to 307 s each on 16 vCPUs (AMD EPYC, Intel Xeon).", "r²SCAN optical spectrum in VASP, 4 runs (96 to 101 atoms): 440 to 1,104 s each on 16 vCPUs (AMD EPYC, Intel Xeon).", "r²SCAN+rVV10 elastic constants in VASP, with no result: 3,648 s on 16 vCPUs (Intel Xeon)."]}